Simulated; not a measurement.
{"formula": "Pt6SnSb", "space_group": "P4/mmm", "property": "optical response and colour of a metal", "method": {"name": "r²SCAN", "program": "dft", "known_error": "In our tests on 21 metals, its reflectance near 633 nm missed the measured one by 4 percentage points in the median, but by 19 to 28 in copper, TiN and AuAl₂, and in an earlier test by 38 in VN."}, "notes": ["The spectrum is that of independent particles, without local fields or spin–orbit coupling. The free electrons' damping isn't calculated, but taken as 0.1 eV. The transitions between bands are smeared by 0.1 eV, and their lifetimes, which would smooth peaks and dips, are left out.", "A reflectance is a flat surface's at normal incidence, and the colour is that of its mirror reflection in daylight. They and ε are means over polarisations. The film is free-standing and has that mean ε, and the sunlight is AM1.5G. The sphere is far smaller than the wavelength, and a value for a range is a mean over photon energy.", "The lowest plasmon is taken as the first energy at which ε₁ rises through zero with an ε₂ under 2, or under 5 if that zero is sharp. The strongest peak of energy loss can lie far higher. Over 8 eV ε₁ often grazes zero, so the plasmon can be many eV wide, and another zero could have counted. Its energy hasn't been tested against measurement."], "values": {"unscreened_plasma_energy_of_free_electrons_eV": 3.02, "least_unscreened_plasma_energy_over_polarisations_eV": 2.57, "polarisation_of_plasmon_and_onset": "across c", "lowest_plasmon_eV": 22.23, "interband_onset_eV": null, "reflectance_percent": {"450 nm": 59, "550 nm": 63, "633 nm": 57, "650 nm": 57}, "permittivity_at_633_nm": {"ε1": 25, "ε2": 32}, "interband_ε2": {"0.5 eV": 29, "0.75 eV": 18, "1 eV": 16, "1.25 eV": 14, "1.5 eV": 10, "2 eV": 32, "3 eV": 20, "5 eV": 9.8}, "colour_CIELAB": {"L*": 82, "a*": -4, "b*": 1, "C*": 5}, "sunlight_absorbed_by_an_opaque_piece_percent": 46, "daylight_through_a_10_nm_film_percent": 10, "width_of_hyperbolic_range_eV": 0.0, "absorption_of_a_small_sphere_in_water_um2_per_um3": {"400 to 700 nm": 8.4, "700 to 1350 nm": 2.7}, "mean_interband_ε2_from_800_to_2500_nm": 17}, "structure": {"cell": {"a": 4.042, "c": 8.068}, "sites": [["Pt", "1a", 0, 0, 0], ["Pt", "1b", 0, 0, 0.5], ["Pt", "4i", 0, 0.5, 0.2485], ["Sn", "1c", 0.5, 0.5, 0], ["Sb", "1d", 0.5, 0.5, 0.5]], "relaxed_in": "r²SCAN", "starting_structure": "a calculated one from the Alexandria database"}, "ground_state": {"method": "r²SCAN", "program": "dft", "energy_above_hull_meV_per_atom": 81, "magnetic_order": "none"}, "notes_on_the_results": {"notes": ["The free electrons' plasma energy is 3.02 eV (3.2 across c and 2.6 along c). The plasmon is given for light polarised across c, where the crystal conducts best. That polarisation's ε₁ first rises through zero at 0.64 eV, but with an ε₂ of 24 that is too damped to count as a plasmon. The lowest zero that is sharp, or has little loss, is the plasmon at 22.23 eV.", "Up to 8 eV, the mean ε₂ of the transitions between bands has local peaks of 44 at 2.2 eV and 9.4 at 6.3 eV. For light polarised across c, the ε₂ of the transitions between bands is already over 1 at 0.3 eV, the lowest energy that is looked at, so no onset is given. A clear window, in which it stays under 1 just above the plasmon, is looked for only where the plasmon lies under 5 eV.", "The absorption of a small sphere of it in water has no strong, clear peak between 0.5 and 5 eV, but rises to 49 μm² per μm³ by 5 eV. The sphere's plasmon needs ε₁ near −3.5 and a small ε₂.", "From 4.93 eV to 4.99 eV, ε₁ is negative for one polarisation and positive for another. But to count as hyperbolic it has to be larger in size than ε₂ in both, and no such range is 0.05 eV wide. Within that stretch it comes nearest at 4.96 eV, where ε is 0.16 + 9.9i across c and −0.17 + 10i along c."]}, "run_times": {"this_property": ["r²SCAN single point with independent-particle optics (8 atoms, 486 k-points, 141 bands, k·p interpolation between the k-points): 82 s on 4 vCPUs (AMD EPYC)."]}}